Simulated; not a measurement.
{"formula": "NaInCr2O8·2H2O", "space_group": "C2/m", "property": "Seebeck coefficient against doping and temperature", "of": {"carriers": "holes"}, "method": {"name": "Boltzmann equation at a constant relaxation time, on r²SCAN's bands with spin–orbit coupling", "program": "The DFT code and BoltzTraP2 26.3.1", "known_error": "In our only tests with gaps over 1 eV in r²SCAN, on three oxides and TiCoSb, whose gaps reach 2.2 eV, it fell short of all 14 measured coefficients, typically by a third."}, "notes": ["BoltzTraP2 interpolated the bands from 200 k-points that symmetry leaves distinct, and misses further points near the edges by about 1 meV.", "Each mass is that of one parabolic band with as many holes and the same conductivity or Seebeck coefficient.", "The values without an axis are for grains of all orientations side by side. In so low a symmetry the axes are the conductivity's principal ones, which are found anew at each doping and temperature.", "While one sign of carrier conducts, the coefficient depends on how the relaxation time changes with energy, and not on its length. The second set of values has scattering in proportion to the density of states, which in doped crystals missed measurements by more, nearly always falling short, and sometimes had the wrong sign.", "Doping only moves the Fermi level in the static crystal's bands, which is crude at 10²¹ per cm³. Phonon drag and polarons are left out, and whether the crystal can be so doped or so heated isn't calculated.", "The remaining notes are on the crystal's structure and ground state.", "In a chromate or an alkali metal's vanadate, the gap in r²SCAN can be too wide, as four were by 15 to 23% in our tests."], "caution": "Some of these results are doubtful; see the notes after them.", "values": {"net_doping_per_cm3": [1e+18, 1e+19, 1e+20, 1e+21], "seebeck_coefficient_microvolt_per_K": {"300 K": [686, 489, 296, 134], "600 K": [792, 594, 397, 209], "900 K": [843, 645, 447, 252]}, "seebeck_coefficient_with_scattering_by_density_of_states_microvolt_per_K": {"300 K": [593, 395, 204, 66], "600 K": [712, 514, 318, 140], "900 K": [776, 578, 380, 190]}, "seebeck_coefficient_by_axis_microvolt_per_K": {"best conducting": {"300 K": [715, 518, 324, 148], "600 K": [798, 600, 402, 208], "900 K": [839, 641, 442, 246]}, "second": {"300 K": [636, 438, 245, 90], "600 K": [772, 574, 378, 205], "900 K": [843, 645, 448, 258]}, "third": {"300 K": [688, 490, 296, 125], "600 K": [810, 612, 415, 232], "900 K": [879, 680, 483, 290]}}, "conductivity_over_relaxation_time_1e18_per_ohm_m_s": {"300 K": [0.009, 0.089, 0.87, 7.1], "600 K": [0.0063, 0.063, 0.63, 5.7], "900 K": [0.0049, 0.049, 0.49, 4.6]}, "conductivity_over_relaxation_time_by_axis_1e18_per_ohm_m_s": {"best conducting": {"300 K": [0.016, 0.16, 1.6, 15], "600 K": [0.013, 0.13, 1.3, 12], "900 K": [0.01, 0.1, 1.0, 9.5]}, "second": {"300 K": [0.0093, 0.092, 0.85, 4.7], "600 K": [0.0048, 0.047, 0.46, 3.9], "900 K": [0.0035, 0.035, 0.35, 3.3]}, "third": {"300 K": [0.0017, 0.017, 0.17, 1.4], "600 K": [0.0013, 0.013, 0.13, 1.2], "900 K": [0.0011, 0.011, 0.11, 1.1]}}, "fermi_level_below_the_valence_band_top_eV": {"300 K": [-0.14, -0.08, -0.02, 0.06], "600 K": [-0.35, -0.23, -0.11, 0.02], "900 K": [-0.59, -0.41, -0.23, -0.04]}, "conductivity_mass_in_electron_masses": {"300 K": [3.1, 3.2, 3.2, 4.0], "600 K": [4.5, 4.5, 4.5, 4.9], "900 K": [5.7, 5.7, 5.8, 6.1]}, "seebeck_mass_in_electron_masses": {"300 K": [4.5, 4.5, 4.6, 5.2], "600 K": [5.1, 5.1, 5.1, 5.2], "900 K": [5.0, 5.0, 5.0, 5.0]}, "highest_power_factor_over_relaxation_time_1e10_W_per_m_K2_s": {"300 K": 13, "600 K": 25, "900 K": 29}, "doping_at_that_power_factor_per_cm3": {"300 K": 8e+20, "600 K": 1e+21, "900 K": 1e+21}, "seebeck_coefficient_at_that_power_factor_microvolt_per_K": {"300 K": 145, "600 K": 209, "900 K": 252}, "gap_of_these_bands_eV": 2.95}, "structure": {"cell": {"a": 10.773, "b": 5.608, "c": 7.323, "beta": 112.5}, "sites": [["Na", "2a", 0, 0, 0], ["In", "2c", 0, 0, 0.5], ["Cr", "4i", 0.386, 0, 0.1765], ["O", "4i", 0.2104, 0, 0.5601], ["O", "4i", 0.251, 0, 0.2222], ["O", "4i", 0.3483, 0, 0.943], ["O", "8j", 0.0232, 0.2547, 0.7278], ["H", "4i", 0.2456, 0, 0.4548], ["H", "4i", 0.2796, 0, 0.6944]], "relaxed_in": "r²SCAN", "starting_structure": "a measured one from the Crystallography Open Database"}, "ground_state": {"method": "r²SCAN", "program": "dft", "energy_above_hull_meV_per_atom": 0, "magnetic_order": "none"}, "notes_on_the_results": {"notes": ["The bands have a gap of 2.95 eV, against a gap of 2.95 eV without spin–orbit coupling.", "Within 0.3 eV of their top, the valence bands have maxima at the zone-boundary point k = (1, 0, −0.5) (one valley), at the zone-boundary point k = (1, 0, 0) (one valley, 0.05 eV lower), at the zone-boundary point k = (1, 0, −0.5) (one valley, 0.12 eV lower) and at Γ (one valley, 0.21 eV lower). Here k is in the reciprocal axes of the conventional cell. Valleys with a barrier of under 15 meV between them count as one.", "The highest power factor is sought among the dopings of 10¹⁷ to 10²¹ per cm³ that give the coefficient the carriers' own sign, and leave the Fermi level within 0.5 eV of the gap. At 600 and 900 K it is still rising at one of those limits."]}, "run_times": {"this_property": ["r²SCAN+SOC single point with band energies, 2 runs (18 atoms, 48 k-points): 16 s (bands at 58 k-points) and 50 s (bands at 178 k-points) on 16 vCPUs (AMD EPYC).", "BoltzTraP2, band interpolation and Boltzmann transport (18 atoms, 13 bands, 200 irreducible k-points): 6 s on 4 vCPUs (AMD EPYC).", "BoltzTraP2, band interpolation and search for valleys (18 atoms, 13 bands, 200 irreducible k-points): 3 s on 4 vCPUs (AMD EPYC).", "Together these used 18 vCPU-minutes."]}}